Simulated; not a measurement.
{"formula": "KRhF4", "space_group": "C2/c", "property": "orbital make-up of the electronic states", "method": {"name": "r²SCAN, with Löwdin's projections of the states", "program": "our DFT code", "known_error": "In our tests on 61 crystals, our DFT code and VASP agreed within 0.05 eV on a centre and 1 point on a share nine times in ten, but another choice of orbitals often changes a share by 10 to 60% of itself, and typically moves a centre by 0.1 eV, or by 0.3 for an early metal's d and 0.7 for a metal's p."}, "notes": ["Our DFT code projects the states on free atoms' orbitals, made orthogonal by Löwdin's method, and our own script averages over energy, so counts and shares are approximate.", "A shell's centre is the mean energy of the middle 80% of its filled states, over all its element's atoms, and its marks are the means around their 10% and 90% points. Its count includes its share of the bonds, so a formally empty shell has one too.", "What a shell has below the lowest energy that is counted, as in the 2s bands of N, O and F, is left out, so its count can be short.", "Energies are from the valence-band top, and states are counted down to −12 eV, or −17 for K 3p. A shell may have gaps between its marks, so its centre is a mean and needn't be a level. Weight in a distant band can pull a mark far out, and the centre too.", "The shares of the highest filled and the lowest empty state are means over any states that are degenerate with them. Those within 0.3 eV can differ, since a flatter band nearby can outweigh that state.", "The rest of the states lies in shells that aren't named, such as most elements' outer s, or in no orbital, as between the atoms. Most metals' empty p shells aren't projected on, so their neighbours' counts and shares take in part of that weight.", "The remaining notes are on the crystal's structure and ground state.", "In our tests on compounds of Rh, Ir, Pd, Pt or Au with oxygen or a halogen, the gap in r²SCAN was typically 30 to 50% narrower than HSE06's, which may itself be too wide."], "values": {"filled_shells": {"K 3p": {"electrons_per_atom": 6.0, "centre_eV": -11.89, "lower_mark_eV": -12.1, "upper_mark_eV": -11.7}, "Rh 4d": {"electrons_per_atom": 7.1, "centre_eV": -2.01, "lower_mark_eV": -6.5, "upper_mark_eV": -0.1}, "F 2p": {"electrons_per_atom": 5.6, "centre_eV": -4.33, "lower_mark_eV": -6.6, "upper_mark_eV": -2.3}}, "shares_within_0.3_eV_of_the_valence_band_top_percent": {"Rh 4d": 71, "F 2p": 27, "the rest": 2}, "shares_within_0.3_eV_of_the_conduction_band_bottom_percent": {"Rh 4d": 73, "F 2p": 20, "the rest": 7}, "shares_of_the_highest_filled_state_percent": {"Rh 4d": 72, "F 2p": 27, "the rest": 2}, "shares_of_the_lowest_empty_state_percent": {"Rh 4d": 74, "F 2p": 20, "the rest": 6}}, "structure": {"cell": {"a": 13.917, "b": 5.138, "c": 5.147, "beta": 112.49}, "sites": [["K", "4e", 0, 0.2373, 0.25], ["Rh", "4c", 0.25, 0.25, 0], ["F", "8f", 0.1013, 0.3254, 0.8891], ["F", "8f", 0.2082, 0.0844, 0.6239]], "relaxed_in": "r²SCAN", "starting_structure": "a calculated one from the Open Quantum Materials Database"}, "ground_state": {"method": "r²SCAN", "program": "our DFT code", "energy_above_hull_meV_per_atom": 10, "magnetic_order": "none"}, "notes_on_the_results": {"notes": ["The highest energy at which K 3p holds most of the states is −11.71 eV, and the next band begins 3.95 eV above that."]}, "run_times": {"this_property": ["Our DFT code, r²SCAN single point with density of states (12 atoms, 180 k-points, 12×12×12 k-mesh for the density of states): 40 s on 16 vCPUs (Intel Xeon)."]}}